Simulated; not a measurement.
{"material": "amorphous Ga₅₂In₃₉Sn₉ oxide", "family": "amorphous oxide semiconductors", "design": {"base": "Ga", "second": "In", "second_percent": 39, "third": "Sn", "third_percent": 9, "fourth": null, "fourth_percent": 0}, "nominal_atomic_percent": {"Ga": 20.43, "In": 15.32, "O": 60.71, "Sn": 3.54}, "method": "The learned potential PET-MAD-S 1.6 cooled 6 melts of about 100 atoms (starting temperature 3100 to 3600 K) at 68 to 80 K/ps, with its pressure corrected to DFT's, to 45% of their starting temperature, and then to 300 K in a few ps. r²SCAN+rVV10 then relaxed each glass's atoms and volume at 0 K. Springs kept the hot anions from pairing. So fast a quench leaves more disorder than a real glass has, and the composition may really crystallise or unmix. VASP then calculated the cells in r²SCAN+rVV10 at one k-point, without spin. A cell counts as relaxed if no force is over 0.15 eV/Å. A learned potential proposes how the ions follow a strain or a field, and directions in which it slides are pinned. That can leave one cell's modulus a fifth too high. The moduli are Voigt's averages, an upper bound. Neighbours are counted within 1.32 times the cation's usual distance to its three nearest anions, and their means are over the cations. The mean bond length averages each kind of bond's median. The formation energy is from the elements' crystals and molecules, whose runs had their own cutoff and k-meshes, with no correction. The electrons' responses are plain r²SCAN's. ε∞ is from our DFT code, by perturbation theory on a 3×3×3 mesh, with the cells as VASP had relaxed them. The ions' part of κ is VASP's, with Born charges from a finite field at one k-point. The spectrum is VASP's, of independent electrons on a 3×3×3 mesh, with the empty bands raised by HSE06's shift. Tauc's line is fitted where α is 30,000 to 200,000 per cm, and no gap is given where it ends well below the cells' lowest transitions. The index is at 633 nm, from our DFT code's ε∞, with that spectrum's dispersion.", "check_against_measurements": {"summary": "Against measurements on dense films and bulk glasses of oxides and oxynitrides, this method's mean error, and its root-mean-square error in a change, were: density 1% low and 5% (45 cases); Young's modulus 18% low and 21% (29 cases); index 1% high and 3% (34 cases); dielectric constant κ 3% low and 37% (76 cases); Tauc gap 13% low and 23% (31 cases, and 1 with no value). Over amorphous materials of all sorts, they were 1% high and 2% for 50 bond lengths, and 1% high and 13% for 53 coordination numbers. No formation energy or thermal conductivity was compared. Those cases had ε∞ from VASP's finite field at one k-point, so the index and κ with our DFT code's ε∞ haven't been compared with measurements.", "properties": {"density": {"bar": "met", "least_change_taken_as_resolved": "12%"}, "Young's modulus": {"bar": "missed, with an error in a change of 21% (23% among films), against a bar of 11% and 64% for predicting no change", "least_change_taken_as_resolved": "26%"}, "refractive index": {"bar": "missed, with an error in a change of 4.1% among films, against a bar of 3.5% and 19% for predicting no change", "least_change_taken_as_resolved": "7%"}, "dielectric constant κ": {"bar": "missed, with an error in a change of 37% (45% among films), against a bar of 15% and 90% for predicting no change", "least_change_taken_as_resolved": "57%"}, "mean bond length": {"bar": "missed, with an error in a change of 2.7% among films, against a bar of 2% and 22% for predicting no change", "least_change_taken_as_resolved": "4%"}, "mean coordination number": {"bar": "missed, with an error in a change of 13% (15% among films), against a bar of 10% and 69% for predicting no change", "least_change_taken_as_resolved": "17%"}}}, "density_g_per_cm3": {"mean": 6.02, "standard_error": 0.057, "cells": 6}, "youngs_modulus_gpa": {"mean": 114.665, "standard_error": 4.151, "cells": 6}, "refractive_index": {"mean": 2.042, "standard_error": 0.012, "cells": 4}, "static_dielectric_constant": {"mean": 13.632, "standard_error": 0.826, "cells": 4}, "mean_coordination": {"mean": 5.093, "standard_error": 0.045, "cells": 6}, "mean_bond_length_angstrom": {"mean": 2.02, "standard_error": 0.003, "cells": 6}, "formation_energy_ev_per_atom": {"mean": -1.89, "standard_error": 0.005, "cells": 6}, "reuss_lower_bound_on_youngs_modulus_gpa": 106.163, "neighbours": {"Ga": {"O": {"number": 4.561, "median_distance_angstrom": 1.888}}, "In": {"O": {"number": 5.645, "median_distance_angstrom": 2.154}}, "O": {"Ga": {"number": 1.533, "median_distance_angstrom": 1.888}, "In": {"number": 1.434, "median_distance_angstrom": 2.154}, "Sn": {"number": 0.331, "median_distance_angstrom": 2.059}}, "Sn": {"O": {"number": 5.762, "median_distance_angstrom": 2.059}}}, "notes_on_the_results": {"remarks": ["HSE06's highest filled and lowest empty levels at Γ, which may be a defect's, lie 2.49, 2.68, 2.75, 2.50 eV apart in the cells. It puts the six levels on each side of the gap 1.14 eV further apart, on average, than r²SCAN does.", "No Tauc gap is given, since the fitted line ends below the cells' lowest transitions.", "The cells' own indices are 2.059, 2.062, 2.033, 2.013, and those cells' mean density is 5.992 g/cm³."]}, "run_times": ["r²SCAN response to a field in our DFT code, 4 runs (99 to 102 atoms): 28 to 34 s each on one H100."]}